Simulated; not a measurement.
{"formula": "Ag2MnGeTe4", "space_group": "I-42m", "property": "Bader charges", "method": {"name": "r²SCAN+rVV10, with Bader's analysis of the density", "program": "our DFT code", "known_error": "In our tests on over 100 crystals, our DFT code's and VASP's mean charges of an element differed by 0.01 e in the median, and by about 0.3 e at most, in perchlorates, where our DFT code's match a calculation with all the electrons."}, "notes": ["A Bader charge is not an oxidation state: in a salt it's usually smaller, and in an alloy it also counts how the atoms share the space.", "Our own script averages the atoms' charges, and gives any maximum of the density on a bond between two like atoms of a non-metal or metalloid to those atoms.", "The values leave out spin–orbit coupling.", "The remaining notes are on the crystal's structure and ground state.", "The ground state's band edges weren't searched for again with spin–orbit coupling, so its gap with that may be too wide. The ground state's two gaps alone don't show whether spin–orbit coupling has inverted the bands.", "r²SCAN+rVV10 can choose the wrong magnetic order, or give one to a crystal that really has none."], "caution": "The crystal's structure or ground state is in some doubt; see the notes after the results.", "values": {"mean_charges_e": {"Ag": 0.13, "Mn": 0.96, "Ge": 0.48, "Te": -0.42}, "mean_basin_volumes_Å3": {"Ag": 24.8, "Mn": 17.9, "Ge": 20.9, "Te": 39.4}}, "structure": {"cell": {"a": 6.229, "c": 12.689}, "sites": [["Ag", "4d", 0, 0.5, 0.25], ["Mn", "2a", 0, 0, 0], ["Ge", "2b", 0, 0, 0.5], ["Te", "8i", 0.241, 0.241, 0.3794]], "relaxed_in": "r²SCAN+rVV10", "starting_structure": "a calculated one from the Materials Project"}, "ground_state": {"method": "r²SCAN+rVV10", "program": "our DFT code", "energy_above_hull_meV_per_atom": 39, "magnetic_order": "antiferromagnetic"}, "notes_on_the_results": {"notes": ["The remaining notes are on the crystal's structure and ground state.", "Calculated moments can open a gap as narrow as this crystal's in one that is really a metal, as r²SCAN's do in TaSe₂, though a real gap may also be wider."]}, "run_times": {"this_property": ["Our DFT code, r²SCAN+rVV10 single point with Bader charges (16 atoms, 256 k-points, spin-polarised): 1.9 min on 16 vCPUs (AMD EPYC)."]}}